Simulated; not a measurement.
{"formula": "Cu3Ga3Te4Se2", "space_group": "Cc", "property": "spin–orbit splittings at the band edges", "method": {"name": "r²SCAN with spin–orbit coupling", "program": "dft", "known_error": "In our tests on 11 semiconductors with no atom heavier than tellurium, r²SCAN's split-off energies were typically 5% under the measured ones (in Carrier and Wei, arXiv:cond-mat/0403409), while its gaps are usually too narrow, and its spin splittings have had only one test against measurement (Sakano et al., arXiv:1205.3005)."}, "notes": ["The bands, and so the gap, were made self-consistent with spin–orbit coupling, with no atom moved.", "Coordinates of k are in the reciprocal axes of the conventional cell.", "The remaining notes are on the crystal's structure and ground state.", "r²SCAN+rVV10 puts Cu's and Ag's filled d levels too high, so such a compound's gap is typically 0.6 to 1.1 eV too narrow, and can close.", "With spin–orbit coupling a gap in r²SCAN+rVV10 is usually too narrow, so it needn't be nearer the real one than the gap without."], "caution": "Some of these results are doubtful; see the notes after them.", "structure": {"cell": {"a": 20.266, "b": 8.293, "c": 7.149, "beta": 90.26}, "sites": [["Cu", "4a", 0, 0.1137, 0], ["Cu", "4a", 0.1652, 0.3595, 0.1943], ["Cu", "4a", 0.3195, 0.1232, 0.3523], ["Ga", "4a", 0.1593, 0.1178, 0.674], ["Ga", "4a", 0.3293, 0.3744, 0.8457], ["Ga", "4a", 0.4973, 0.1343, 0.029], ["Te", "4a", 0.0397, 0.3639, 0.1823], ["Te", "4a", 0.2006, 0.3774, 0.852], ["Te", "4a", 0.3676, 0.1191, 0.0253], ["Te", "4a", 0.3738, 0.3661, 0.5049], ["Se", "4a", 0.038, 0.1164, 0.6791], ["Se", "4a", 0.2011, 0.1178, 0.3504]], "relaxed_in": "r²SCAN+rVV10", "starting_structure": "a calculated one from the Alexandria database"}, "values": {"r²SCAN_gap_without_the_coupling_eV": 0.51, "r²SCAN_gap_with_the_coupling_eV": 0.38, "valence_top_at": "near k = (0.01, 0.01, 0)", "conduction_bottom_at": "near k = (0.01, 0.01, 0)", "valence_spin_splitting_meV": 5, "valence_spin_splitting_coefficient_α_eV_Å": 0.46, "conduction_spin_splitting_meV": 0, "conduction_spin_splitting_coefficient_α_eV_Å": 0.25}, "ground_state": {"method": "r²SCAN+rVV10", "program": "dft", "energy_above_hull_meV_per_atom": 17, "magnetic_order": "none"}, "notes_on_the_results": {"notes": ["r²SCAN's gap with the coupling, 0.38 eV, is well under HSE06's with spin–orbit coupling, 0.92, which can make the spin splittings many times too large.", "Without the coupling, the valence edge at Γ has three levels within 80 meV. With it, the second pair of levels there lies 61 meV lower than the first, and the third 470 meV lower. The closest fit to one threefold level has a split-off energy of 436 meV. That doesn't count as a value, since without the coupling another level lies 527 meV lower, and the coupling here may be strong enough to mingle the two.", "Without the coupling, the conduction edge isn't a threefold level that lies clear of the other bands, so it gets no split-off energy.", "Spins at the valence edge: the band's two branches lie 4.8 meV apart. The edge lies 0.006 Å⁻¹ from Γ, where time reversal makes them meet, and 1.6 meV higher than the band there. Near Γ they part by 2αk, with a linear coefficient α of 0.46 eV Å along [0 1 0], 0.08 roughly along [1 0 −3], and next to nothing at right angles to both. The spins keep mostly to one axis, along [3 0 −1]. Their component along it makes up 99% of their squared length, with each direction of k weighted by its splitting squared. Rashba's pattern makes up 56% of the spins' squared length, with the same weights.", "Spins at the conduction edge: the band's two branches lie within 1 meV of each other. Near Γ they part by 2αk, with a linear coefficient α of 0.25 eV Å across [1 0 2] and next to nothing along it. The spins circle round the point at right angles to k, in Rashba's pattern. Their component along any one axis makes up at most 51% of their squared length, with each direction of k weighted by its splitting squared. Rashba's pattern makes up 97% of the spins' squared length, with the same weights.", "The remaining notes are on the crystal's structure and ground state.", "The ground state's band edges weren't searched for again with spin–orbit coupling, so its gap with that may be too wide."]}, "run_times": {"this_property": ["r²SCAN single point (24 atoms, 24 k-points): 45 s on 4 vCPUs (AMD EPYC).", "r²SCAN single point (24 atoms, 75 k-points): 36 s on 16 vCPUs (AMD EPYC).", "r²SCAN single point with band energies, 2 runs (24 atoms, 48 k-points): 33 s (bands at 5 k-points) and 75 s (bands at 77 k-points) on 16 vCPUs (AMD EPYC).", "r²SCAN+SOC single point with band energies (24 atoms, 24 k-points, with a search for the band edges over many further k-points): 4.4 min on 16 vCPUs (AMD EPYC).", "Together these used 1.9 vCPU-hours."]}}